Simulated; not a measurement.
{"formula": "Cu2MgIn2S5", "space_group": "Cm", "property": "effective masses", "method": {"name": "r²SCAN without spin–orbit coupling or phonons, as the bare bands' conductivity masses, averaged over each edge's carriers at 300 K", "program": "The DFT code and BoltzTraP2 26.3.1"}, "notes": ["A carrier's mass is the harmonic mean over directions.", "The distance to the next band is the least at one k-point, among the states within 0.1 eV of the edge.", "Values are capped at 50 mₑ. A heavier mass is only rough, and the interpolation's noise can make it far too light.", "Coordinates of k are in the reciprocal axes of the conventional cell.", "The remaining notes are on the crystal's structure and ground state.", "r²SCAN puts Cu's and Ag's filled d levels too high, so such a compound's gap is typically 0.6 to 1.1 eV too narrow, and can close."], "caution": "Some of these results are doubtful; see the notes after them.", "values": {"electron_mass_mₑ": 0.16, "electron_masses_by_direction_mₑ": {"along b": 0.15, "at 15° from c": 0.15, "at 15° from the normal to the bc plane": 0.18}, "electron_density_of_states_mass_mₑ": 0.15, "effective_density_of_conduction_states_at_300_K_per_cm3": 1.4e+18, "conduction_bottom_at": "Γ", "distance_to_the_next_conduction_band_eV": 1.47, "hole_mass_mₑ": 0.84, "hole_masses_by_direction_mₑ": {"along b": 0.32, "along c": 2.2, "normal to the bc plane": "over 50"}, "hole_density_of_states_mass_mₑ": 2.1, "effective_density_of_valence_states_at_300_K_per_cm3": 7.4e+19, "valence_top_at": "zone-boundary point k = (1, 0, 0)", "distance_to_the_next_valence_band_eV": 0.17}, "structure": {"cell": {"a": 20.493, "b": 3.955, "c": 5.513, "beta": 105.53}, "sites": [["Cu", "2a", 0, 0, 0], ["Cu", "2a", 0.1955, 0, 0.1992], ["Mg", "2a", 0.4038, 0, 0.4138], ["In", "2a", 0.5959, 0, 0.6058], ["In", "2a", 0.7974, 0, 0.8161], ["S", "2a", 0.0982, 0, 0.3319], ["S", "2a", 0.2945, 0, 0.5333], ["S", "2a", 0.4983, 0, 0.7833], ["S", "2a", 0.6974, 0, 0.9842], ["S", "2a", 0.9038, 0, 0.1547]], "relaxed_in": "r²SCAN", "starting_structure": "a calculated one, made by putting other elements into a structure from the Materials Project or the Crystallography Open Database and relaxing it with the learned potential PET-OMat"}, "ground_state": {"method": "r²SCAN", "program": "dft", "energy_above_hull_meV_per_atom": 23, "magnetic_order": "none"}, "notes_on_the_results": {"notes": ["The valence band comes within 0.02 eV of its top at Γ too.", "Holes, whose edge lies at the zone-boundary point k = (1, 0, 0): 0.32 mₑ along b, 2.21 along c and 130 normal to the bc plane, with a harmonic mean of 0.84. Their band comes within 0.02 eV of that edge at Γ, where the gap counts as direct. Their density-of-states mass, with all bands and valleys, is 2.06 mₑ. At the edge's own wavevector, the next band lies 0.38 eV lower. Among the states within 0.1 eV of the edge, that vertical distance falls to about 0.17 eV.", "The gap of these bands, 0.42 eV, is well under HSE06's with spin–orbit coupling, 1.25, so a light band's mass is probably too light."], "on_the_method": {"known_error": "These bands' gap is far from HSE06's, which our tests don't cover, and a light band's mass can then be off by a factor of two or more."}}, "run_times": {"this_property": ["r²SCAN single point with band energies, 5 runs (10 atoms, 120 k-points): from 11 s (bands at 176 k-points) to 28 s (bands at 320 k-points) on 16 vCPUs (AMD EPYC), summing to 93 s.", "BoltzTraP2, band interpolation and Boltzmann transport (10 atoms, 5 bands, 485 irreducible k-points): 7 s on 4 vCPUs (AMD EPYC).", "Together these used 25 vCPU-minutes."]}}